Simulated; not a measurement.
{"formula": "BiGaSe3", "space_group": "Ama2", "property": "refractive index and optical absorption", "method": {"name": "r²SCAN+rVV10 by independent particles, moved to HSE06's gap, without excitons, local fields, phonons or spin–orbit coupling", "program": "dft", "known_error": "In our tests on 54 crystals with direct gaps over 1.2 eV, it missed the refractive index measured below the gap by 3% on average, while Abbe numbers were about a quarter too high, and absorption near the edge was often only half the measured."}, "notes": ["Local fields would lower the index and the absorption most for light polarised perpendicular to its layers. In our tests on four layered semiconductors, that index less the one within the layers was 0.2 to 0.6 too high, so a large birefringence may be half the real one, and a small one many times too small or of the wrong sign. If p, d or f levels of Bi form a band edge, spin–orbit coupling mixes them, which can shrink the spread between polarisations.", "The onsets share the error of HSE06's gap. In our tests on 56 compounds of Tl, Pb or Bi, HSE06 without spin–orbit coupling missed the measured gap by 0.5 eV on average, and was usually too wide.", "Coordinates of k are in the reciprocal axes of the conventional cell.", "The remaining notes are on the crystal's structure and ground state.", "Without spin–orbit coupling, the gap in r²SCAN+rVV10 of a compound of Pb, Bi or Po can be far wider than the real one, as it is in PbTe and Bi₂Te₃.", "With spin–orbit coupling a gap in r²SCAN+rVV10 is usually too narrow, so it needn't be nearer the real one than the gap without."], "caution": "Some of these results are doubtful; see the notes after them.", "values": {"refractive_index_at_long_wavelengths": 3.01, "electronic_permittivity": 9.04, "refractive_index_at_589_nm": 3.51, "refractive_index_at_589_nm_by_polarisation": {"along a": 3.53, "along b": 3.58, "along c": 3.44}, "birefringence_at_long_wavelengths": 0.04, "birefringence_at_589_nm": 0.138, "abbe_number": null, "onset_of_direct_absorption_at_1_per_μm_eV": 2.26, "onset_above_band_gap_eV": 0.36, "onset_of_direct_absorption_at_10_per_μm_eV": 2.59, "direct_absorption_at_589_nm_per_μm": 0.65, "efficiency_of_an_ideal_solar_cell_0.5_μm_thick_by_direct_absorption_percent": 16.5}, "structure": {"cell": {"a": 4.016, "b": 22.256, "c": 6.473}, "sites": [["Bi", "4b", 0.25, 0.162, 0], ["Ga", "4b", 0.25, 0.3841, 0.0517], ["Se", "4b", 0.25, 0.0681, 0.7096], ["Se", "4b", 0.25, 0.2865, 0.2119], ["Se", "4b", 0.25, 0.4114, 0.6988]], "relaxed_in": "r²SCAN+rVV10", "starting_structure": "a calculated one from the Alexandria database"}, "ground_state": {"method": "r²SCAN+rVV10", "program": "dft", "energy_above_hull_meV_per_atom": 35, "magnetic_order": "none"}, "notes_on_the_results": {"notes": ["Every transition is moved up by 0.37 eV, which makes the least direct gap 1.98 eV, as in HSE06. The band gap in HSE06 is 1.90 eV, and without phonons nothing is absorbed between the two.", "The transition across r²SCAN+rVV10's least direct gap, at the zone-boundary point k = (0, 1, 0), is allowed: its Kane energy 2|p|²/m is 1.7 eV, as a mean over polarisations (0.00 along a, 5.1 along b and 0.00 along c).", "Some polarisation reaches 1 per μm at 2.02 eV, and at 2.52 eV all of them do, a spread of 0.50 eV. By axis, it is first reached at 2.52 eV along a, 2.02 eV along b and 2.48 eV along c.", "Up to 9 eV, the mean ε₂, smoothed, has peaks of 17 at 3.6 eV and 14 at 4.6 eV.", "Light of 589 nm lies above the direct gap, so the index there is the real part of a complex one, which we haven't tested and which can change fast with the wavelength. The mean index rises by 0.7147 from 656 to 486 nm, for an Abbe number of 3.5, which doesn't count, since the crystal absorbs at or near those wavelengths.", "Sunlight (AM1.5G) offers 17.0 mA/cm² above the band gap of 1.90 eV, of which a film 500 nm thick on a mirror, with no reflection at its front, absorbs 11.3. With only the radiative loss of a perfect absorber with that gap, a film's efficiency would be 16.5%.", "Spin–orbit coupling, which is left out, narrows the least direct gap by 0.40 eV, and may move the onsets by as much. The absorption at 589 nm could then be much stronger. A solar cell's efficiency could be far from this one."]}, "run_times": {"this_property": ["HSE06 single point with band energies (10 atoms, 36 k-points, bands at 3 k-points): 95 s on 16 vCPUs (AMD EPYC).", "r²SCAN+rVV10 single point with independent-particle optics, 2 runs (10 atoms, 60 k-points): 68 s (1 k-point for the optics, 19 empty bands) and 5.3 min (52 empty bands) on 4 vCPUs (AMD EPYC).", "Together these used 51 vCPU-minutes."]}}